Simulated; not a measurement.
{"formula": "LaPdZn2", "space_group": "Cmcm", "property": "plasma frequency and Fermi velocity", "method": {"name": "r²SCAN", "program": "The DFT code and BoltzTraP2 26.3.1", "known_error": "In our tests on 28 metals, its plasma frequencies missed the measured ones by 13% in the median and were mostly too high, most of all in the magnets Fe and FeSn, at 1.7 and 2.6 times the measured."}, "notes": ["BoltzTraP2 interpolated the bands from 594 irreducible k-points. The sums over the Fermi surface are at 300 K, without spin–orbit coupling. The plasma frequency is Drude's, unscreened. All electrons are taken to have one mean free path λ, which isn't calculated. Correlations that make electrons heavier are left out."], "values": {"plasma_frequency_eV": 4.01, "rms_fermi_velocity_1e5_m_per_s": 5.23, "resistivity_times_mean_free_path_1e-16_ohm_m2": 16.8, "lowest_plasma_frequency_eV": 3.1, "highest_plasma_frequency_eV": 4.74, "resistivity_times_mean_free_path_along_best_axis_1e-16_ohm_m2": 12.5, "resistivity_times_mean_free_path_along_worst_axis_1e-16_ohm_m2": 24.7}, "structure": {"cell": {"a": 4.358, "b": 9.969, "c": 7.329}, "sites": [["La", "4c", 0, 0.07, 0.25], ["Pd", "4c", 0, 0.7882, 0.25], ["Zn", "8f", 0, 0.3553, 0.0593]], "relaxed_in": "r²SCAN", "starting_structure": "a calculated one from the Open Quantum Materials Database"}, "ground_state": {"method": "r²SCAN", "program": "dft", "energy_above_hull_meV_per_atom": 0, "magnetic_order": "none"}, "notes_on_the_results": {"notes": ["The plasma frequency is 4.74 eV along a, 4.03 along c and 3.10 along b, with a root mean square of 4.01. On their own k-mesh, these sums have 0.45 states per eV and atom at the Fermi level.", "The resistivity times λ is 12.5 × 10⁻¹⁶ Ω m² along a, 17.1 along c and 24.7 along b, with a harmonic mean of 16.8."]}, "run_times": {"this_property": ["r²SCAN single point with band energies (8 atoms, 288 k-points, bands at 90 k-points): 20 s on 4 vCPUs (AMD EPYC).", "r²SCAN single point with band energies, 4 runs (8 atoms, 288 k-points): from 13 s (bands at 320 k-points) to 17 s (bands at 594 k-points) on 16 vCPUs (AMD EPYC), summing to 57 s.", "BoltzTraP2, band interpolation and Boltzmann transport, 3 runs (8 atoms, 6 bands): from 5 s (90 irreducible k-points) to 6 s (594 irreducible k-points) on 4 vCPUs (Intel Xeon), summing to 17 s.", "Together these used 18 vCPU-minutes."]}}